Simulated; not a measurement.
{"formula": "Fe2Pt3Cu", "space_group": "P4/mmm", "property": "magnetic ground state among collinear orders", "method": {"name": "r²SCAN", "program": "dft", "known_error": "On metals of V to Ni other than oxides and halides in our tests, it told rightly whether a magnet has a net moment or is an antiferromagnet in 82 of 96, made strong magnets' net moments 14% too large on average, and gave moments to 13 of 22 that have no magnetic order. Its competing phases and elements may have used any of our builds. Put on one zero, their energies agreed within 0.13 meV per atom in nine of ten, but about one magnetic run in fifty ended in another state."}, "notes": ["The moments are spins alone, and a site's is that within a sphere whose radius is about 0.4 of its atom's shortest bond.", "A label such as Pt1 counts that element's sites, in the structure's order.", "The values with spin–orbit coupling rest on a further run, with no atom moved and the spins started along c. All the others leave it out.", "Moments that are too large can reverse the polarisation's sign, as they do in iron.", "r²SCAN puts the magnetic metals Cr, Fe and Co too low in energy beside many of their compounds, so one that has been made can seem unstable, most of all where that element is among its competing phases.", "In our tests r²SCAN made most magnetic metals' net moments too large, a few by over half. A weak moment can be several times too large, and even a large one may not be real."], "caution": "Some of these results are doubtful; see the notes after them.", "values": {"magnetic_order": "ferromagnetic", "kind_of_order_is_decided_in_this_method": true, "net_moment_μB_per_formula_unit": 7.37, "magnetisation_T": 1.04, "site_moments_μB": {"Fe": 3.31, "Pt1": 0.42, "Pt2": 0.28}, "spin_polarisation_at_fermi_level_percent": -50, "with_spin_orbit": {"sizes_of_spin_moments_μB": {"Fe": 3.3, "Pt": {"from": 0.27, "to": 0.42}}, "net_spin_moment_μB_per_formula_unit": 7.31}, "without_it_on_the_same_k_points": {"sizes_of_spin_moments_μB": {"Fe": 3.31, "Pt": {"from": 0.27, "to": 0.42}}, "net_spin_moment_μB_per_formula_unit": 7.34}, "list_of_orders": [{"order": "parallel spins", "energy_meV_per_magnetic_atom": 0}, {"order": "spins opposed in none of the Fe–Fe pairs at 2.75 Å, all at 3.71 Å and none at 7.22 Å", "energy_meV_per_magnetic_atom": 5.7}, {"order": "spins opposed in none of the Fe–Fe pairs at 2.75 Å, all at 3.71 Å and all at 7.22 Å", "energy_meV_per_magnetic_atom": 10.4}, {"order": "spins opposed in none of the Fe–Fe pairs at 2.75 Å, none at 3.71 Å and all at 7.22 Å", "energy_meV_per_magnetic_atom": 12.8}, {"order": "spins opposed in all of the Fe–Fe pairs at 2.75 Å, all at 3.71 Å and none at 7.22 Å", "energy_meV_per_magnetic_atom": 66}]}, "structure": {"cell": {"a": 2.749, "c": 10.928}, "sites": [["Fe", "2g", 0, 0, 0.1696], ["Pt", "1c", 0.5, 0.5, 0], ["Pt", "2h", 0.5, 0.5, 0.3343], ["Cu", "1b", 0, 0, 0.5]], "relaxed_in": "r²SCAN", "starting_structure": "a calculated one from the Alexandria database"}, "ground_state": {"method": "r²SCAN", "program": "dft", "energy_above_hull_meV_per_atom": 30}, "notes_on_the_results": {"notes": ["By their coarse meshes of k-points, the list's energies can be several meV off.", "The polarisation is averaged over about 0.1 eV, and is negative since it favours the minority spin.", "This is the lowest state found from 16 collinear starts. The list's distances and energies, per Fe, are from rougher runs with fewer k-points, on the structure relaxed from parallel spins. With the two compared states relaxed and with the full k-points, the best other state lies 5.5 meV per Fe higher. The list leaves out further states, from +60 up."]}}